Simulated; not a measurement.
{"formula": "BaSb2Se4", "space_group": "P2_1/c", "property": "point defect", "of": {"defect": "Sb vacancy", "site": ["Sb", "4e", 0.3956, 0.0347, 0.5936]}, "method": {"name": "HSE06 supercell at one k-point, with the atoms held where r²SCAN+rVV10 left them after a search in PBEsol, and corrected for its size", "program": "VASP 6.6.1, with our DFT code for the band gap and the permittivities, and pydefect 0.10.1 for the correction"}, "notes": ["Charges from +1 to −3 were calculated, in a supercell of 112 atoms whose images lie 12.5 Å apart. There, at one mean-value k-point, away from Γ, VASP relaxed 46 defect structures with PBEsol, and then, with r²SCAN+rVV10, the best at each charge that the defect held. A relaxation stops, often at its first step in the second functional, once it is predicted to gain under 4 meV more in the first or 8 meV in the second, and that gain is counted. One that runs out of steps may have up to 50 meV left. The size correction (after Kumagai and Oba) uses a static permittivity of 17 to 50 by axis. Of three sites it is on the one that is lowest at a charge of −3, by 0.22 and 0.37 eV in PBEsol. Its other charges were started only there, and on another site its levels may differ. Of the four sites that Sb has, only three were calculated.", "At a charge of −1 or above, the vacancy's holes can bond the anions around it in many ways. So further starting structures brought those anions together, or moved one towards the empty site. The most promising new structures, if any, were also relaxed in r²SCAN+rVV10, and count where it finds them clearly lower. A still lower one isn't ruled out.", "Only the nearest neighbours are listed, so longer bonds may be left out.", "The remaining notes are on the crystal's structure and ground state.", "The gap in r²SCAN+rVV10 is typically 20 to 30% too narrow, by our tests."], "caution": "Some of these results are doubtful; see the notes after them.", "structure": {"cell": {"a": 8.572, "b": 20.863, "c": 12.495, "beta": 132.21}, "sites": [["Ba", "4e", 0.1572, 0.1913, 0.1053], ["Ba", "4e", 0.3378, 0.7039, 0.8951], ["Sb", "4e", 0.0106, 0.5058, 0.3551], ["Sb", "4e", 0.1611, 0.6224, 0.1422], ["Sb", "4e", 0.3773, 0.1108, 0.882], ["Sb", "4e", 0.3956, 0.0347, 0.5936], ["Se", "4e", 0.0168, 0.0362, 0.6654], ["Se", "4e", 0.1906, 0.6454, 0.3595], ["Se", "4e", 0.2017, 0.2172, 0.8564], ["Se", "4e", 0.2321, 0.1553, 0.5717], ["Se", "4e", 0.2343, 0.5879, 0.6787], ["Se", "4e", 0.3174, 0.7301, 0.1461], ["Se", "4e", 0.3643, 0.0584, 0.0695], ["Se", "4e", 0.3978, 0.0758, 0.3967]], "relaxed_in": "r²SCAN+rVV10", "starting_structure": "a measured one from the Crystallography Open Database"}, "values": {"host_band_gap_eV": 1.64, "stable_charges": null, "transition_levels": [{"charges": "+1/-1", "above_valence_band_eV": null, "below_conduction_band_eV": null}, {"charges": "-1/-3", "above_valence_band_eV": null, "below_conduction_band_eV": null}]}, "ground_state": {"method": "r²SCAN+rVV10", "program": "our DFT code", "energy_above_hull_meV_per_atom": 0, "magnetic_order": "none"}, "notes_on_the_results": {"notes": ["VASP then ran HSE06 on four of the defect's structures and on the perfect cell, with the atoms held. Those are the states that were stable in r²SCAN or might become so, and the hybrid hasn't tested any other charge. The valence-band top is the perfect cell's highest level, moved by r²SCAN's step from its k-point to the true top, and the gap of 1.6 eV is HSE06's by our DFT code. These values leave out spin–orbit coupling, which narrows the ground state's gap by 0.07 eV.", "As the Fermi level rises through the gap, the defect's charge seems to go from +1 to −1, then −3. (+1/−1) isn't settled, and came out 0.55 eV above the valence-band top and 1.10 eV below the conduction-band bottom. It takes more than one electron at once (negative U), and there the charge 0 lies 0.37 eV higher. (−1/−3) isn't settled: at a charge of −2, the search for a trapped hole found only one that has at most a quarter of its orbital on any one atom, and whose depth this method can't give. Such a carrier can still be a small polaron that one atom shares with its neighbours. By r²SCAN or r²SCAN+rVV10, with the self-interaction taken out, most that we examined had over two thirds of their orbital on seven atoms. Whatever that state's energy, the charges −1 and −3 cross 0.81 eV above the valence-band top and 0.83 eV below the conduction-band bottom. The charge of −1 may not be stable at all, since the state at a charge of −2 may lie lower.", "Counting from the valence-band top, the study from r²SCAN+rVV10's energies, in the same gap, has (+1/−1) at 0.45 eV; (−1/−3) unsettled at 0.72 eV. Not all of that study's levels are settled.", "At a charge of −3, its 5 nearest Se (at first 2.62 to 3.13 Å away) move by up to 0.3 Å outwards and 0.3 Å inwards. At a charge of −1, one Se atom nearby moves 1.2 Å towards the site, and then has 1 Se at 2.37 Å and 1 Sb at 2.71 Å. At a charge of +1, one Se atom nearby moves 1.8 Å towards the site, and then has 2 Se at 2.38 Å."], "on_the_method": {"known_error": "This sort of defect wasn't checked systematically, but donors' levels deeper than 0.1 eV were 0.3 eV from measured ones on average, and anion vacancies' 0.5 eV."}}, "run_times": {"this_property": ["Our DFT code, r²SCAN single point, 2 runs (56 atoms): 21 s (8 k-points) and 43 s (24 k-points) on 16 vCPUs (AMD EPYC).", "Our DFT code, r²SCAN single point with band energies, 6 runs (56 atoms, 8 k-points): from 32 s (bands at 11 k-points) to 1.9 min (bands at 53 k-points) on 16 vCPUs (AMD EPYC), summing to 7.0 min.", "Our DFT code, r²SCAN single point with band energies (56 atoms, 16 k-points, bands at 4 k-points): 3.2 min on 4 vCPUs (Intel Xeon).", "Our DFT code, HSE06 single point with band energies (56 atoms, 4 k-points, bands at 3 k-points): 95 min on 32 vCPUs (Intel Xeon).", "Our DFT code, r²SCAN DFPT Γ-point phonons, permittivity and Born charges with their ground state (56 atoms, 12 k-points, further k-points of its own for the field's response): 17 min on 16 vCPUs (AMD EPYC).", "Our DFT code, r²SCAN DFPT Γ-point phonons with their ground state (56 atoms, 36 k-points): 32 s on one H100 GPU.", "pydefect, finite-size charge corrections, 63 runs: 2 to 15 s each on 4 vCPUs, summing to 3.4 min.", "Its runs, timed or not, include those on the perfect crystal, and the semilocal search for the defect's structures."]}}